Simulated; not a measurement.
{"formula": "SrCuAs2", "space_group": "P4/nmm", "property": "relaxed structure and formation energy", "method": {"name": "r²SCAN", "program": "dft", "known_error": "On compounds other than oxides and halides in our tests, it missed measured formation enthalpies by 0.06 eV per atom and volumes by 1.6% on average. Its competing phases and elements may have used any of our builds. Put on one zero, their energies agreed within 0.13 meV per atom in nine of ten, but about one magnetic run in fifty ended in another state."}, "notes": ["A learned potential took the relaxation's first steps, and DFT finished it. No distortion of lower symmetry was looked for, except any that an order of spins or orbitals brings, so the crystal may be unstable against one.", "The hull is built from a list of measured and predicted phases of these elements, in the same method. Most of those were relaxed by a learned potential and then loosely by DFT, which in a few left the potential's cell as it was.", "In our tests the cohesive energies of 22 transition metals missed by 0.4 eV per atom on average, and a compound carries its elements' errors in proportion.", "The states at the Fermi level are averaged over about 0.1 eV.", "A label such as As1 counts that element's sites, in the structure's order.", "The formation energy is relative to fcc Sr (ferromagnetic in r²SCAN, unlike the real metal; the moments lower that metal by about 8 meV per Sr atom), fcc Cu and black As (not its usual form)."], "values": {"formation_energy_eV_per_atom": -0.666, "energy_above_hull_meV_per_atom": 68, "cohesive_energy_eV_per_atom": 3.52, "band_gap_eV": 0.0, "states_at_fermi_level_per_eV_per_atom": 0.54, "unenhanced_sommerfeld_coefficient_mJ_per_K2_per_mol_of_atoms": 1.28, "density_g_per_cm3": 5.77, "volume_Å3_per_atom": 21.67, "magnetic_order": "none", "dimensions_of_bonding": 3, "is_polar": false, "nearest_neighbours_Å": {"Cu–As": 2.45, "As–As": 2.78, "Sr–As": 3.16}, "neighbours": {"Sr": "8 As (4 at 3.16 and 4 at 3.29 Å)", "Cu": "4 As at 2.45 Å and 4 Cu at 2.78 Å [CuAs₄ tetrahedron]", "As1": "4 As at 2.78 Å and 4 Sr at 3.29 Å", "As2": "4 Cu at 2.45 Å and 4 Sr at 3.16 Å"}, "shortest_distances_of_other_pairs_Å": {"Sr–Cu": 3.56, "Sr–Sr": 3.93}, "lowest_mixture_of_other_formulas": [{"formula": "SrCu2As2", "space_group": "P4/nmm", "share_of_atoms": 0.417, "formation_energy_eV_per_atom": -0.609, "structure_is_by_analogy": true}, {"formula": "SrAs3", "space_group": "C2/m", "share_of_atoms": 0.333, "formation_energy_eV_per_atom": -0.731, "structure_is_from": "the Materials Project"}, {"formula": "SrCuAs", "space_group": "P6_3/mmc", "share_of_atoms": 0.25, "formation_energy_eV_per_atom": -0.944, "structure_is_from": "the Materials Project"}], "energy_above_that_mixture_meV_per_atom": 68}, "structure": {"origin_choice": 2, "cell": {"a": 3.935, "c": 11.198}, "sites": [["Sr", "2c", 0.25, 0.25, 0.2646], ["Cu", "2a", 0.75, 0.25, 0], ["As", "2b", 0.75, 0.25, 0.5], ["As", "2c", 0.25, 0.25, 0.87]], "relaxed_in": "r²SCAN", "before_relaxation": {"source": "a calculated one from the Alexandria database", "space_group": "P4/nmm", "origin_choice": 2, "cell": {"a": 3.978, "c": 11.167}, "sites": [["Sr", "2c", 0.25, 0.25, 0.2629], ["Cu", "2a", 0.75, 0.25, 0], ["As", "2b", 0.75, 0.25, 0.5], ["As", "2c", 0.25, 0.25, 0.8686]]}}, "notes_on_the_results": {"notes": ["Through its 8 As, Sr shares faces with 4 Sr, edges with 4 Sr and 4 Cu, and corners with 4 Sr and 8 Cu. Through its 4 As, Cu shares edges with 4 Sr and 4 Cu, and corners with 8 Sr and 4 Cu (Cu–As–Cu 107°).", "Another structure of this formula, one from Alexandria in space group Cmcm, lies 42 meV per atom below the crystal. That structure has a formation energy of −0.707 eV per atom and 21.2 Å³ per atom, and is listed with 8 atoms in its primitive cell. On its own mesh of k-points, that structure's gap is zero in r²SCAN.", "No lower state came from starting with parallel or opposed spins."]}, "run_times": {"relaxation_and_ground_state": ["The learned potential PET-MAD, first guess at the structure, which DFT may not use (8 atoms): 14 s on 4 vCPUs (AMD EPYC).", "r²SCAN single point, 10 runs: from 9 s (8 atoms, 256 k-points, light settings) to 51 s (8 atoms, 196 k-points, spin-polarised, light settings) on 4 vCPUs (Intel Xeon), summing to 3.3 min.", "r²SCAN single point, 2 runs (16 atoms, spin-polarised, light settings): 17 s (128 k-points) and 22 s (100 k-points) on 16 vCPUs (Intel Xeon).", "r²SCAN relaxation (8 atoms, 256 k-points, 6 steps): 20 s on 4 vCPUs (Intel Xeon).", "r²SCAN relaxation (8 atoms, 486 k-points, 4 steps): 8 s on 16 vCPUs (Intel Xeon).", "r²SCAN single point with band energies (8 atoms, 256 k-points, bands at 126 k-points): 27 s on 4 vCPUs (Intel Xeon).", "Together these used 30 vCPU-minutes."]}}